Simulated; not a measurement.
{"formula": "Ba2UNpS6", "space_group": "P2_1/c", "property": "relaxed structure and formation energy", "method": {"name": "r²SCAN+rVV10", "program": "dft", "known_error": "On compounds of Pa to Cm in our tests, with or without rVV10, it missed over 50 measured formation enthalpies by 0.07 to 0.08 eV per atom and 147 volumes by 2.2% on average."}, "notes": ["A learned potential took the relaxation's first steps, and DFT finished it. No distortion of lower symmetry was looked for, except any that an order of spins or orbitals brings, so the crystal may be unstable against one.", "The values with spin–orbit coupling rest on a further run, with no atom moved and the spins started along c. All the others leave it out. With Pa to Cm we haven't tested the coupling's effect on the formation energy against measurement, and it can differ much between functionals and between programs.", "The hull is built from a list of measured and predicted phases of these elements, in the same method. Most of those were relaxed by a learned potential and then loosely by DFT, which in a few left the potential's cell as it was.", "In our tests the cohesive energies of Th to Cm missed by up to 1 eV per atom.", "A label such as S1 counts that element's sites, in the structure's order.", "The formation energy is relative to bcc Ba, α-U, α-Np and orthorhombic S₈.", "Our list of phases has no other structure of this formula, so none was compared.", "A partly filled 5f shell has several states in r²SCAN, and a calculation can end in one that is up to 0.1 eV per atom above the lowest, with another gap and another ranking of the magnetic orders.", "The moments on uranium and neptunium are the spins alone, without the orbital moment, which opposes the spin and is usually as large or larger. The real moments on uranium and neptunium, and their order, may be quite different, or they may vanish.", "Uranium and neptunium have no stable isotopes, so this crystal is radioactive.", "Its two gaps alone don't show whether spin–orbit coupling has inverted the bands.", "With spin–orbit coupling a gap in r²SCAN+rVV10 is usually too narrow, unless the bands are inverted, so it needn't be nearer the real one than the gap without.", "r²SCAN+rVV10 can choose the wrong magnetic order, or give one to a crystal that really has none."], "structure": {"cell": {"a": 7.192, "b": 7.489, "c": 12.602, "beta": 124.76}, "sites": [["Ba", "4e", 0.2337, 0.0639, 0.7507], ["U", "2a", 0, 0, 0], ["Np", "2d", 0.5, 0, 0.5], ["S", "4e", 0.1457, 0.2071, 0.4525], ["S", "4e", 0.2502, 0.6953, 0.455], ["S", "4e", 0.3333, 0.0217, 0.2442]], "relaxed_in": "r²SCAN+rVV10", "before_relaxation": {"source": "a calculated one from the Alexandria database", "space_group": "P2_1/c", "cell": {"a": 7.258, "b": 7.479, "c": 12.657, "beta": 124.91}, "sites": [["Ba", "4e", 0.2349, 0.0565, 0.75], ["U", "2a", 0, 0, 0], ["Np", "2d", 0.5, 0, 0.5], ["S", "4e", 0.1595, 0.2101, 0.4554], ["S", "4e", 0.2477, 0.705, 0.4567], ["S", "4e", 0.3302, 0.0203, 0.2474]]}}, "values": {"formation_energy_eV_per_atom": -2.142, "energy_above_hull_meV_per_atom": 0, "cohesive_energy_eV_per_atom": 5.53, "band_gap_eV": 0.29, "gap_is_direct": false, "least_direct_gap_eV": 0.32, "density_g_per_cm3": 5.61, "volume_Å3_per_atom": 27.88, "magnetic_order": "ferromagnetic", "kind_of_order_is_decided_in_this_method": true, "net_moment_μB_per_formula_unit": 5.0, "formation_energy_with_spin_orbit_eV_per_atom": -2.138, "band_gap_with_spin_orbit_eV": 0.11, "dimensions_of_bonding": 3, "is_polar": false, "nearest_neighbours_Å": {"U–S": 2.61, "Np–S": 2.73, "Ba–S": 3.14}, "neighbours": {"Ba": "8 S at 3.14 to 3.60 Å [1 more S at 4.16 Å]", "U": "6 S (2 at 2.61, 2 at 2.62 and 2 at 2.64 Å) [US₆ octahedron]", "Np": "6 S (2 at 2.73, 2 at 2.74 and 2 at 2.76 Å) [NpS₆ octahedron]", "S1": "1 U at 2.64 Å, 1 Np at 2.74 Å and 3 Ba (1 at 3.19, 1 at 3.41 and 1 at 3.60 Å)", "S2": "1 U at 2.62 Å, 1 Np at 2.76 Å and 3 Ba (1 at 3.17, 1 at 3.43 and 1 at 3.58 Å)", "S3": "1 U at 2.61 Å, 1 Np at 2.73 Å and 2 Ba at 3.14 and 3.20 Å"}, "lowest_mixture_of_other_formulas": [{"formula": "BaNpS3", "space_group": "Pnma", "share_of_atoms": 0.5, "formation_energy_eV_per_atom": -2.157, "structure_is_by_analogy": true}, {"formula": "BaU2S5", "space_group": "P2_1/c", "share_of_atoms": 0.267, "formation_energy_eV_per_atom": -2.038, "structure_is_from": "the Materials Project"}, {"formula": "Ba2US4", "space_group": "Pbam", "share_of_atoms": 0.233, "formation_energy_eV_per_atom": -2.22, "structure_is_from": "Alexandria"}], "energy_above_that_mixture_meV_per_atom": -2}, "notes_on_the_results": {"notes": ["Through its 8 S, Ba shares faces with 1 U and 1 Np, edges with 4 Ba, 2 U and 2 Np, and corners with 6 Ba, 1 U and 1 Np. Through its 6 S, U shares faces with 2 Ba, edges with 4 Ba, and corners with 2 Ba and 6 Np. Through its 6 S, Np shares faces with 2 Ba, edges with 4 Ba, and corners with 2 Ba and 6 U.", "The relaxed crystal is itself among the listed phases, one from Alexandria.", "The band gap is indirect, from the zone-boundary point k = (0.5, 0, 0) to the zone-boundary point k = (0, 0.5, 0.5). Both edges of the gap belong to the majority spin. The least direct gap within one spin lies at the zone-boundary point k = (0.5, 0, 0). r²SCAN puts the filled 5f levels of uranium and neptunium too high and the empty ones too low, so the real gap may be much wider than r²SCAN's. Here k is in the reciprocal axes of the conventional cell."]}, "run_times": {"relaxation_and_ground_state": ["The learned potential PET-OMat, first guess at the structure, which DFT may not use (20 atoms): 9 s on 4 vCPUs (AMD EPYC).", "r²SCAN+rVV10 single point, 25 runs (spin-polarised): from 59 s (20 atoms, 24 k-points, light settings) to 12 min (20 atoms, 96 k-points) on 16 vCPUs, summing to 2.6 h.", "r²SCAN+rVV10 single point (40 atoms, 36 k-points, spin-polarised): 33 min on 32 vCPUs (Intel Xeon).", "r²SCAN+rVV10 relaxation, with its SCF unconverged, 3 runs (spin-polarised): from 2.5 min (20 atoms, 36 k-points) to 13 min (20 atoms, 72 k-points, 2 steps) on 16 vCPUs, summing to 27 min.", "r²SCAN+rVV10 relaxation, 2 runs (20 atoms, spin-polarised): 8.2 min (72 k-points, 5 steps) and 20 min (36 k-points, 9 steps) on 16 vCPUs (AMD EPYC).", "r²SCAN+rVV10 relaxation, 2 runs (spin-polarised): 20 min (20 atoms, 72 k-points, 8 steps) and 70 min (40 atoms, 16 k-points, 4 steps) on 32 vCPUs.", "r²SCAN+rVV10 single point, with its SCF unconverged, 4 runs (spin-polarised): from 2.4 min (20 atoms, 32 k-points, light settings) to 15 min (40 atoms, 36 k-points) on 16 vCPUs (AMD EPYC), summing to 26 min.", "r²SCAN+rVV10 single point with band energies, 3 runs (20 atoms, spin-polarised): from 8.7 min (72 k-points, bands at 61 k-points) to 9.5 min (24 k-points, bands at 16 k-points) on 16 vCPUs, summing to 27 min.", "r²SCAN+rVV10+SOC single point with band energies, 2 runs (20 atoms, 24 k-points): 8.9 min (bands at 16 k-points) and 54 min (with a search for the band edges over many further k-points) on 16 vCPUs.", "Together these used 153 vCPU-hours."]}}